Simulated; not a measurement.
{"defect": "a vacancy of O", "place": "1.3 Å into the amorphous Al₂O₃ from interface 2, ZnO(11-20) over amorphous Al₂O₃", "stack": "amorphous Al₂O₃ on ZnO(11-20)", "series": ["the O vacancy in a stack of amorphous Al₂O₃ on ZnO(11-20), by its depth at interface 2, ZnO(11-20) over amorphous Al₂O₃"], "model": "The clean cell has 253 atoms and is 11.2 × 10.4 Å in the plane. It repeats 13 Å of ZnO and 12 Å of amorphous Al₂O₃, with no vacuum. The periodic stack has 13 Å of ZnO(11-20), at its own lattice, and 12 Å of amorphous Al₂O₃, with two abrupt interfaces and no hydrogen. The glass was melted and quenched between the crystal's faces, with springs to keep the crystal whole, on the learned potential NEP89, and then annealed on the learned potential PET-MAD, while a restraint kept the layers from polarising along the normal. This one was chosen from 8 that r²SCAN relaxed, by their energies, gaps, built-in fields and odd coordinations. r²SCAN aged it by keeping whichever of 210 local disturbances lowered it without ordering the glass further, and relaxed its atoms and its period. One that lowered it by 0.3 eV, at rough settings, wasn't kept. It is one model of many possible local structures. The disorder of so small a cell leaves a built-in field of about 0.7 V/nm in the film, in HSE06, which shifts its levels with depth.", "method": "Plane-wave PAW DFT in our DFT code, with waves that fade out about a cutoff of 510 eV and end at 561, the one k-point (¼, ¼, ¼) and 0.01 eV of Gaussian smearing. The meta-GGA r²SCAN and the screened hybrid HSE06 each relaxed all the atoms, at a fixed lattice. The learned potential PET-MAD, which knows no charge, relaxed 52 starts near this site and proposed 22 forms. Rough neutral single points, and then the relaxed states' orbitals, suggested which charges could be stable with the Fermi level between about -0.5 and 4.1 eV on HSE06's scale below. No charge past ±4 was tried, nor past ±2 in a cell that differs from the clean one only by an O atom or an added H. r²SCAN relaxed the likeliest forms, and some that were built by rule, with the charge +2, +1 or 0. In each charge that it held, it also relaxed any new form among the lowest two that another learned potential found from those forms and 32 or more distortions. That search had two rounds, whose starts and forms are counted together, repeats included. The second had more and other distortions, and handed up to twice as many forms to r²SCAN. HSE06 relaxed the lowest of them and further starts, with the charge +2, +1 or 0. Each charge's lowest state was then solved again, in every functional, with a free spin and a search for lower electronic states. A charge counts only if it stays at the defect. Its periodic images are removed by this study's own solution of Komsa and Pasquarello's model, with a Gaussian charge and a fitted dipole between layers of calculated permittivity, lined up at the far atoms. As a check, HSE06 relaxed each state again in a cell of twice the area, without that search. A layer's band edges are calculated apart, in the same functional on a k-mesh, and lined up by the potential at its inner atoms. They are the bulk material's, and lack a thin layer's confinement, though a monolayer's are those of the lone sheet. A crystal's have r²SCAN's shift from spin–orbit coupling, which nothing else has, and a glass's lie in the tails of its bands. No energy has vibrations or temperature.", "known_errors": "Against 10 measured levels of dangling bonds at Si and SiC under SiO₂, HSE06 was 0.58 eV off on average (28% of the gap). That failed our check, as it did no better between like cases than predicting no change. On Si its +1/0 levels were on average 0.31 eV too low (28%), and its 0/−1 levels 0.13 eV too high (12%). On SiC those of a C adatom over a second-layer C, which may not be the measured centre, were 2.01 eV too high (62%). Against 46 measured levels of main-group defects in bulk crystals, placed in the middle of such stacks' channels, HSE06 gave a value for 43, and was 0.13 eV off on average (7% of the gap). That missed our marks, but beat predicting no change between like cases. Against 24 measured levels of transition metals placed likewise, HSE06 was 0.18 eV off on average (13% of the gap). That passed our check. Against 9 measured levels in insulators, which are less surely assigned, HSE06 gave a value for 7, and was 0.54 eV off on average (8% of the insulator's calculated gap), mostly too low. That missed our marks, but beat predicting no change between like cases. Against 36 measured valence offsets at insulators, HSE06 was 0.73 eV off on average (36% of their size), mostly too low. That missed our marks, but beat predicting no change between like cases. HSE06's isotropic hyperfine couplings were a median of 22% from 9 measured ones. That missed our marks, but beat predicting no change between like cases. This stack's HSE06 barrier for holes from ZnO into amorphous Al₂O₃, as a mean over its interfaces, is 0.93 eV (85%) under the median of 2 laboratories' measurements. A 4×4 k-mesh moved r²SCAN's formation energies of seven defects by up to 0.03 eV (about 1%) in a stack on Si that is 12 Å wide, and a Si vacancy's by 0.18 eV (about 5%) in one of 11 Å. The search for forms had one round unless the method says two, and it can miss a lower one, above all in a glass. After one round, a harder search put some charge over 0.1 eV lower in r²SCAN in 18 of 70 random defects, by 0.55 eV on average (19% of those formation energies) and up to 1.3. After two, a third round did so in 8 of 50 others, by 0.47 eV on average (23% of those formation energies) and up to 1.0. A state with fewer than two unpaired electrons had our DFT code's light search for lower electronic states, and its standard one lowered none of 180 such states. In 139 defects, VASP's r²SCAN levels on the same structures differed by 0.02 eV on average (0.8% of the first layer's HSE06 gap).", "notes": ["No vacancy was annealed. An ionic glass can close up around an ionised one, so charge +2 may reach lower forms, which would raise its levels. In two bulk cells of amorphous IGZO, anneals gained 0.5 to 0.9 eV, though much of that may have been the glass's own ageing.", "The defect may have further levels in its own layer's wider gap, since a charge whose orbital lies in the bands of ZnO can't be kept on it here.", "At a level outside the gap of ZnO, one of the two charges would in time give its carrier to those bands. It stays at the defect here, since this thin cell's gap is wider or its own atoms hold it."], "conventions": "Edges, levels and orbitals count from each functional's own valence edge of ZnO, where that layer comes nearest to the defect. A formation energy has the Fermi level there, and exchanges atoms with O₂ molecules. Atoms keep their numbers in the clean stack. The near atoms' places count from the defect's centre, with z across the layers. Each is at its periodic image nearest that, so a bond may cross the cell's edge. An IAO charge is an atom's charge in our DFT code's intrinsic atomic orbitals. A distortion includes any shift of whole layers against each other, which so small a cell can exaggerate.", "the_site_in_the_clean_stack_in_HSE06": {"atoms": [{"atom": "O126", "bonds_angstrom": ["Al 1.706", "Al 1.750", "Zn 2.095"], "bond_angles_degrees": [100.5, 118.8, 133.3], "iao_charge": -1.01}], "distances_between_its_neighbours_angstrom": [2.93, 3.17, 3.31]}, "band_edges_eV": {"HSE06": {"ZnO": {"valence": 0.0, "conduction": 2.52}, "amorphous Al₂O₃": {"valence": -0.52, "conduction": 4.92}}, "HISS": {"ZnO": {"valence": 0.0, "conduction": 3.44}, "amorphous Al₂O₃": {"valence": -0.61, "conduction": 5.9}}, "TASK": {"ZnO": {"valence": 0.0, "conduction": 2.21}, "amorphous Al₂O₃": {"valence": -0.71, "conduction": 5.41}}, "r²SCAN": {"ZnO": {"valence": 0.0, "conduction": 1.24}, "amorphous Al₂O₃": {"valence": -0.61, "conduction": 3.76}}, "G₀W₀ from HSE06, in the bulk crystal, on HSE06's scale, with no like correction to the defect's levels": {"known_error": "G₀W₀'s edges aren't shown to be better than the hybrids'. It has no vertex terms or vibrations, its gap of Si is 1.41 eV, or 26% over the 1.12 measured at room temperature, and a start from r²SCAN made seven crystals' gaps 6 to 15% narrower.", "ZnO": {"valence": -1.18, "conduction": 2.63}}}, "lowest held charges as the Fermi level rises through the gap of ZnO": {"HSE06": ["+2"], "HISS": ["+2"], "TASK": ["+2"], "r²SCAN": ["+2"]}, "charge_transition_levels": [{"charges": "+2/0", "eV": {"HSE06": 3.53, "HISS": 4.18, "TASK": 2.97, "r²SCAN": 2.58}, "against ZnO": {"over the conduction edge": ["HSE06", "HISS", "TASK", "r²SCAN"]}, "in_HSE06": {"both_charges_can_be_the_lowest": true, "mass_weighted_distortion_angstrom_root_u": 8.6, "note": "The two charges differ in their bonds, so the distortion and any relaxation energy include that rebonding, which may have a barrier.", "from the edges of ZnO, eV": {"over_valence": 3.53, "under_conduction": -1.0}, "from the edges of amorphous Al₂O₃, eV": {"over_valence": 4.05, "under_conduction": 1.39}, "eV in a cell of twice the area": 3.47}}], "charge_states": [{"charge": "+2", "formation_energy_eV": {"HSE06": -1.73, "HISS": -2.49, "r²SCAN": 0.4}, "in_HSE06": {"net_spin_moment_mu_B": 0, "atoms": [{"atom": "Al141", "bonds_angstrom": {"O201": 1.757, "O208": 1.772, "O183": 1.786, "O231": 1.824}, "bond_angles_degrees": [89.5, 103.1, 107.4, 111.0, 115.5, 128.6], "iao_charge": 1.25, "iao_charge_in_the_clean_stack": 1.24}, {"atom": "Al147", "bonds_angstrom": {"O117": 1.845, "O216": 1.852, "O190": 1.855, "O202": 1.888, "O231": 2.182}, "iao_charge": 1.27, "iao_charge_in_the_clean_stack": 1.27}, {"atom": "Zn3", "bonds_angstrom": {"O216": 1.981, "O112": 2.014, "O225": 2.028, "O208": 2.139}, "bond_angles_degrees": [95.0, 99.6, 104.6, 117.2, 120.3, 121.1], "iao_charge": 1.49, "iao_charge_in_the_clean_stack": 1.51}, {"atom": "Zn16", "bonds_angstrom": {"O95": 1.899, "O101": 1.903, "O107": 1.912}, "bond_angles_degrees": [113.3, 116.1, 119.3], "iao_charge": 1.43, "iao_charge_in_the_clean_stack": 1.45}, {"atom": "O216", "bonds_angstrom": {"Al147": 1.852, "Zn6": 1.917, "Zn3": 1.981}, "bond_angles_degrees": [96.4, 113.6, 124.3], "iao_charge": -1.18, "iao_charge_in_the_clean_stack": -1.37}, {"atom": "Al153", "bonds_angstrom": {"O197": 1.801, "O245": 1.855, "O226": 1.861, "O121": 1.883, "O190": 1.953}, "iao_charge": 1.21, "iao_charge_in_the_clean_stack": 1.19}, {"atom": "O231", "bonds_angstrom": {"Al141": 1.824, "Al162": 1.844, "Al147": 2.182, "Zn6": 2.187}, "bond_angles_degrees": [80.1, 101.6, 102.8, 108.4, 113.7, 145.0], "iao_charge": -0.95, "iao_charge_in_the_clean_stack": -0.98}], "distances_across_the_defect_angstrom": {"Al141–Zn3": 3.21, "Al141–Al147": 3.25, "Al147–Zn3": 3.39}, "new_bonds_angstrom": {"Al141–O231": 1.82, "Al147–O216": 1.85}, "broken_bonds_angstrom": {"Zn16–O216": 3.11, "Al153–O231": 3.19}, "largest_move_of_a_host_atom_angstrom": {"within 5 Å": 0.94, "beyond": 0.2}, "included_correction_for_periodic_images_eV": 0.38, "near_atoms_angstrom": {"Al147": [-0.33, 1.71, -0.54], "Al141": [1.68, -0.71, 0.32], "O216": [-0.87, 1.16, 1.14], "O231": [1.58, 1.11, 0.33], "Zn3": [-1.24, -0.72, 1.65], "O208": [0.82, -1.29, 1.75], "O202": [-1.89, 0.96, -1.3], "O201": [1.46, -1.81, -1.04], "O211": [-0.14, -0.53, -2.72], "Zn6": [0.6, 1.93, 2.1], "O117": [0.6, 1.91, -2.12], "O225": [-2.55, -1.75, 0.49], "Al163": [-1.84, -0.21, -2.68], "O183": [3.45, -0.6, 0.47], "O190": [-0.19, 3.54, -0.33], "Al171": [1.16, 0.7, -3.33], "Al162": [3.33, 1.61, 0.61], "Al173": [0.88, -1.96, -3.13], "O112": [-1.98, -1.16, 3.47], "O245": [0.73, 3.95, 2.03], "Al153": [1.46, 4.3, 0.37], "O197": [1.45, -4.32, 0.29], "O121": [3.1, 3.49, 0.8], "Zn16": [-2.24, 2.03, 3.8], "O226": [2.24, 4.27, -1.32], "O95": [-1.14, 1.31, 5.17], "O101": [-3.99, 1.34, 3.55], "O107": [-2.04, 3.92, 3.6]}}, "change of HSE06's formation energy in a cell of twice the area, eV": 0.1, "higher_forms_without_the_electronic_search": {"HSE06": [{"eV_higher": 0.07, "net_spin_moment_mu_B": 0, "new_bonds_angstrom": {"Al141–O231": 1.83, "Al162–O183": 2.05}, "broken_bonds_angstrom": {"Zn6–O231": 2.32, "Al153–O231": 3.26, "Al176–O207": 2.58}}]}}, {"charge": "0", "formation_energy_eV": {"HSE06": 5.32, "HISS": 5.87, "r²SCAN": 5.57}, "in_HSE06": {"net_spin_moment_mu_B": 0, "atoms": [{"atom": "Al141", "bonds_angstrom": {"O201": 1.801, "O208": 1.824, "O183": 1.936, "Al147": 2.715}, "bond_angles_degrees": [99.0, 99.9, 110.0, 113.3, 115.1, 116.7], "iao_charge": 0.78, "iao_charge_in_the_clean_stack": 1.24}, {"atom": "Al147", "bonds_angstrom": {"O117": 1.826, "O190": 1.934, "O231": 1.988, "O202": 2.015, "Al141": 2.715}, "iao_charge": 0.92, "iao_charge_in_the_clean_stack": 1.27}, {"atom": "Zn3", "bonds_angstrom": {"O216": 1.95, "O225": 2.075, "O112": 2.081, "O208": 2.132}, "bond_angles_degrees": [96.6, 99.1, 105.4, 105.7, 118.6, 126.6], "iao_charge": 1.48, "iao_charge_in_the_clean_stack": 1.51}], "distances_across_the_defect_angstrom": {"Al141–Al147": 2.71, "Al141–Zn3": 2.94, "Al147–Zn3": 3.46}, "new_bonds_angstrom": {"Al141–Al147": 2.71}, "largest_move_of_a_host_atom_angstrom": {"within 5 Å": 0.33, "beyond": 0.08}, "localised_orbitals": [{"eV": 2.16, "spin": "both", "filling": 1.0, "share_on_the_near_atoms": 0.88, "largest_shares": {"Al141": 0.31, "Al147": 0.21, "O231": 0.09, "O208": 0.05}}], "included_correction_for_periodic_images_eV": 0.0, "near_atoms_angstrom": {"Al141": [1.2, -0.77, 0.11], "Al147": [-0.03, 1.54, -0.61], "Zn3": [-1.27, -0.71, 1.7], "O208": [0.75, -1.4, 1.76], "O202": [-1.85, 0.95, -1.25], "O216": [-1.17, 1.22, 1.95], "O231": [1.56, 2.01, 0.48], "O201": [1.31, -2.05, -1.15], "O211": [-0.14, -0.53, -2.83], "Zn6": [0.55, 1.96, 2.21], "O117": [0.68, 1.92, -2.25], "O183": [3.09, -0.45, 0.38], "Al163": [-1.81, -0.2, -2.62], "O225": [-2.64, -1.74, 0.53], "O190": [-0.27, 3.44, -0.36], "Al171": [1.19, 0.65, -3.39], "Al173": [0.9, -2.03, -3.05], "O112": [-2.08, -1.25, 3.54]}}, "change of HSE06's formation energy in a cell of twice the area, eV": -0.01}], "to_add_to_HSE06's_formation_energies_eV": {"with O from amorphous Al₂O₃ that is in equilibrium with the element Al": -5.0}, "charges_tried_and_not_held": {"HSE06": {"+1": "an electron lay in the stack's own empty states, wholly or in part"}, "r²SCAN": {"+1": "an electron lay in the stack's own empty states, wholly or in part"}}, "agreement_of_the_functionals": {"formation_energies_of_one_sign": "1 of 2"}, "run_times": ["r²SCAN relaxation in our DFT code, 15 runs (252 to 253 atoms): 73 to 361 s each on 16 vCPUs (AMD EPYC, AMD EPYC 9755, Intel Xeon).", "search of the defect's forms with the learned potential PET-MAD, 2 runs (252 atoms): 301 to 304 s each on 16 vCPUs (AMD EPYC).", "r²SCAN single point with a search for lower states in our DFT code, 3 runs (252 to 253 atoms): 106 to 202 s each on 16 vCPUs (AMD EPYC, AMD EPYC 9755).", "r²SCAN rough single points on the proposed forms in our DFT code, 4 runs (252 atoms): 101 to 135 s each on 16 vCPUs (AMD EPYC, Intel Xeon 6975P-C).", "relaxations with a learned potential, and not DFT, 4 runs (252 atoms): 9 to 20 s each on one shared H100.", "HSE06 relaxation in our DFT code, 5 runs (252 to 253 atoms): 275 to 1,462 s each on 16 vCPUs (AMD EPYC, Intel Xeon).", "HSE06 single point with a search for lower states in our DFT code (253 atoms): 45 s on one H200.", "HSE06 single point with a search for lower states in our DFT code, 2 runs (252 atoms): 669 to 824 s each on 32 vCPUs (AMD EPYC).", "HISS single point with a search for lower states in our DFT code, 2 runs (252 atoms): 603 to 642 s each on 32 vCPUs (AMD EPYC).", "HISS single point with a search for lower states in our DFT code (253 atoms): 56 s on one H200.", "TASK single point with a search for lower states in our DFT code, 3 runs (252 to 253 atoms): 144 to 197 s each on 16 vCPUs (AMD EPYC, Intel Xeon).", "HSE06 relaxation in our DFT code (506 atoms): 1,159 s on 60 vCPUs (Intel Xeon).", "HSE06 relaxation in our DFT code, 2 runs (505 atoms): 33 to 38 s each on one H100."]}